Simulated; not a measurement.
{"conductor": "Mo (bcc)", "grain_boundary": "asymmetric 35.4° boundary (1 -4 1)/(-11 -4 5) (Σ27)", "guest": "O", "series": ["One O atom in each repeat of the asymmetric 35.4° boundary (1 -4 1)/(-11 -4 5) (Σ27) of Mo (bcc)"], "method_of_the_energies": "Plane-wave PAW DFT in our DFT code, at 0 K, without vibrations or spin–orbit coupling. The periodic cell has 250 atoms, and two boundaries about 16 Å apart, which an inversion makes alike. r²SCAN relaxed its atoms (to 0.015 eV/Å, on a coarser mesh, and without the program's test for saddles) and its third vector. The energies are single points on a mesh of 16 k-points in the whole zone, in a single layer along the normal, with a Gaussian smearing of 0.15 eV extrapolated to none, and with the search for lower electronic states on. Those in PBEsol and RPBE are on r²SCAN's structures, scaled evenly to each method's own bulk volume. The plane waves fade out smoothly around 540 eV in r²SCAN, 510 eV in PBEsol and 510 eV in RPBE. The segregation energy is the cost of moving the guest to the boundary from the perfect crystal, so a negative one favours the boundary. In the perfect crystal the guest has the lowest of 3 forms that r²SCAN relaxed, in holes that a learned potential proposed or in an atom's place. That cell is fixed, and has 144 sites and 64 k-points. Any of the host's atoms that are gained or lost count at the bulk's energy. The clean boundary has the same cutoffs and k-points.", "method_of_the_resistance": "Landauer transmission at zero bias between two semi-infinite perfect crystals, from plane-wave PAW DFT in our DFT code, in r²SCAN, PBEsol and LAK (the meta-GGA of Lebeda, Aschebrock and Kümmel), all on one structure. The junction's potential comes from a slab of 367 atoms, with about 15 Å or more of each crystal, k-points that span 38 Å or more, a Gaussian smearing of 0.1 eV and no search for lower electronic states. Each crystal's potential comes from a bulk run of its own. The plane waves fade out smoothly around 540 eV in r²SCAN, 510 eV in PBEsol and 570 eV in LAK. The conductance per area, G, is averaged over the electrons' energies at 300 K, with the atoms at rest, and is summed over 42 inequivalent k-points in r²SCAN, on a fixed mesh of 10×8. With G₁ and G₂ the perfect crystals' ballistic conductances, the specific resistance is 1/G − (1/G₁ + 1/G₂)/2, a formula that takes the arriving electrons' directions to be randomised. 1 fΩ m² is 10⁻¹⁵ Ω m². The junction is one boundary of the periodic cell, cut midway to the next on each side, and not relaxed again. The program's second, refined self-consistent run was left out.", "structure_found_by": "The clean boundary is the lowest that r²SCAN relaxed after a search on learned potentials. The learned potential PET-MAD relaxed one O atom in each of 211 of the boundary's holes, which gave 87 unlike sites that lie within 4 Å of its plane and beside a disturbed atom. This series takes that potential's three lowest, and others spread evenly over its ranks. This one was number 55 from the lowest, and r²SCAN relaxed it, with no annealing. The guests repeat with the cell.", "tests": "For three lone O and C atoms at such boundaries in Ru and Cu, finer meshes at the boundary changed the segregation energy by at most 0.025 eV (2.5%). A finer sum over k-points, with 15 Å of each crystal in place of 11, changed the added resistance by at most 3% of itself. Thicker grains weren't tested with a guest. Without one, grains about 1.7 times as thick changed the resistance by 7% in MoSi2, by 4% in Cu and by under 2% in seven other conductors. On 15 ordered grain boundaries in 11 conductors, 25 Å of each crystal in the slab changed the resistance by at most 0.5%. As a second code, SIESTA with TBtrans repeated 21 of our smaller general boundaries and faults in PBEsol, on the same structures and by the same formula. Of those, 9 had guests, and all were drawn at random. Our DFT code's whole resistance differed from SIESTA's by a median 0.9%, and by at most 19%.", "lab_check": "We found no usable measurement of what a known amount of an impurity adds to a boundary's resistance. On elemental metals' clean boundaries this method missed its lab check, as in earlier studies, since real polycrystals resisted up to several times as much. These energies haven't been compared with measurements.", "geometry": {"chosen": "At random, from the boundaries with unlike planes on the two sides that fit a small periodic cell, are turned by over 15° and lie over 10° from a symmetric one, leaving out those near Σ3 to Σ11. It stands for a general boundary, but isn't a draw from a real film's.", "lower grain": {"plane": "(1 -4 1)", "along_x": "[-1 -1 -3]"}, "upper grain": {"plane": "(-11 -4 5)", "along_x": "[-1 -1 -3]"}, "disorientation_deg": 35.4, "that_smallest_equivalent_rotation's_axis_from_the_boundary's_normal_deg": 18, "sigma": 27, "largest_strain_of_either_grain_in_the_plane_percent": 0.0, "r²SCAN_lattice_constants_A": [3.151, 3.151, 3.151]}, "doubts": ["Some of these results are doubtful; see the notes after them."], "guests_per_nm2": 0.79, "segregation_energy_eV": {"r²SCAN": -1.79, "PBEsol": -1.82, "RPBE": -1.85}, "resistance": {"r²SCAN": {"specific_resistance_fOhm_m2": 1.01, "conductance_per_fOhm_m2": 0.5471, "perfect_crystal's_ballistic_conductance_per_fOhm_m2": {"lower grain": 1.23, "upper grain": 1.21}, "percent_of_channels_reflected": {"lower grain": 55.5, "upper grain": 54.8}, "percent_that_must_reflect_for_want_of_a_channel_at_the_same_wavevector_of_this_cell": {"lower grain": 3.0, "upper grain": 2.0}, "change_in_the_resistance_on_every_other_k_point_percent": -0.3}, "PBEsol": {"specific_resistance_fOhm_m2": 0.965, "conductance_per_fOhm_m2": 0.5685, "perfect_crystal's_ballistic_conductance_per_fOhm_m2": {"lower grain": 1.27, "upper grain": 1.25}, "percent_of_channels_reflected": {"lower grain": 55.2, "upper grain": 54.6}, "percent_that_must_reflect_for_want_of_a_channel_at_the_same_wavevector_of_this_cell": {"lower grain": 3.0, "upper grain": 2.0}, "change_in_the_resistance_on_every_other_k_point_percent": -0.3}, "LAK": {"specific_resistance_fOhm_m2": 1.07, "conductance_per_fOhm_m2": 0.5214, "perfect_crystal's_ballistic_conductance_per_fOhm_m2": {"lower grain": 1.19, "upper grain": 1.16}, "percent_of_channels_reflected": {"lower grain": 56.0, "upper grain": 55.2}, "percent_that_must_reflect_for_want_of_a_channel_at_the_same_wavevector_of_this_cell": {"lower grain": 4.0, "upper grain": 2.0}, "change_in_the_resistance_on_every_other_k_point_percent": -0.4}}, "its_range_across_methods_as_percent_of_their_mean": 10.1, "resistivity_that_one_such_boundary_across_a_line_every_10_nm_would_add_uOhm_cm": {"r²SCAN": 10.1, "PBEsol": 9.65, "LAK": 10.7}, "the_clean_boundary": {"r²SCAN_energy_J_m2": 2.17, "specific_resistance_fOhm_m2": {"r²SCAN": 0.944, "PBEsol": 0.908, "LAK": 0.996}}, "added_resistance": {"fOhm_m2": {"r²SCAN": 0.063, "PBEsol": 0.057, "LAK": 0.071}, "as_percent_of_the_clean": {"r²SCAN": 6.7, "PBEsol": 6.3, "LAK": 7.1}, "agreement": "Every method has the resistance rise.", "fOhm_m2_on_every_other_k_point": {"r²SCAN": 0.061, "PBEsol": 0.052, "LAK": 0.073}}, "the_boundary": {"about": "In r²SCAN, against the perfect crystal with as many atoms. An atom is disturbed if its dozen or so nearest neighbours lie, as a root mean square, over 0.27 Å from their places on either side. Those counts, the distances and the holes are of the host's atoms alone. A guest's neighbours reach to 1.25 times its shortest bond to another element, allowing for the atoms' sizes.", "guests": [{"height_over_the_boundary's_plane_A": -1.9, "neighbours_A": [["Mo", 1.97], ["Mo", 1.99], ["Mo", 2.04], ["Mo", 2.08]], "Voronoi_volume_A3": 12.9, "Bader_charge_e": -1.22}], "the_guest_in_the_bulk": {"sort": "an added atom", "neighbours_A": [["Mo", 1.94], ["Mo", 1.94], ["Mo", 2.12], ["Mo", 2.2], ["Mo", 2.28], ["Mo", 2.42]], "Voronoi_volume_A3": 9.8, "Bader_charge_e": -1.28}, "farthest_that_a_host_atom_moved_A": 1.49, "with_the_guests": {"repeat's_area_A2": 126.3, "excess_volume_A3_per_A2": 0.3, "disturbed_atoms_per_nm2": 31.7, "thickness_of_their_layer_A": 6.2, "change_in_pairs_within_3.8_A_per_nm2": {"Mo–Mo": -9.5}, "shortest_distances_A": {"Mo–Mo": {"here": 2.42, "in_the_bulk": 2.73}}, "roomiest_hole's_distance_to_its_atoms_A": {"here": 2.35, "in_the_bulk": 1.76}}, "clean": {"repeat's_area_A2": 126.3, "excess_volume_A3_per_A2": 0.23, "disturbed_atoms_per_nm2": 28.5, "thickness_of_their_layer_A": 4.8, "change_in_pairs_within_3.8_A_per_nm2": {"Mo–Mo": -9.5}, "shortest_distances_A": {"Mo–Mo": {"here": 2.41, "in_the_bulk": 2.73}}, "roomiest_hole's_distance_to_its_atoms_A": {"here": 2.3, "in_the_bulk": 1.76}}}, "structure": {"repeat_in_the_plane_A": [[10.4499, 0.0, 0.0], [0.475, 12.0915, 0.0]], "lower_crystal": {"fills_the_heights_below_A": 0.0, "vectors_A": [[-1.9, -4.0305, 0.0], [5.225, 0.0, 0.0], [-2.85, -1.1196, 0.7426]], "atoms_A": [["Mo", 7.837, 8.621, -0.371]]}, "atoms_between_A": [["Mo", 3.1, 3.472, 0.323], ["Mo", 8.321, 3.475, 0.328], ["Mo", 1.663, 11.53, 0.381], ["Mo", 6.886, 11.535, 0.39], ["Mo", 10.205, 7.499, 0.41], ["Mo", 4.979, 7.498, 0.413], ["Mo", 0.242, 2.351, 1.079], ["Mo", 5.478, 2.351, 1.081], ["Mo", 7.35, 6.388, 1.13], ["Mo", 2.145, 6.39, 1.139], ["Mo", 9.25, 10.413, 1.157], ["Mo", 4.031, 10.396, 1.17], ["Mo", 9.722, 5.281, 1.805], ["Mo", 2.617, 1.223, 1.812], ["Mo", 7.829, 1.23, 1.823], ["Mo", 4.499, 5.279, 1.838], ["Mo", 1.171, 9.296, 1.901], ["Mo", 6.39, 9.29, 1.907], ["Mo", 1.658, 4.156, 2.519], ["Mo", 6.884, 4.166, 2.533], ["Mo", 10.209, 0.102, 2.592], ["Mo", 4.99, 0.102, 2.602], ["Mo", 8.731, 8.216, 2.615], ["Mo", 3.533, 8.167, 2.662], ["Mo", 4.07, 3.02, 3.236], ["Mo", 9.271, 3.029, 3.268], ["Mo", 0.664, 7.106, 3.362], ["Mo", 2.603, 11.063, 3.367], ["Mo", 7.827, 11.081, 3.391], ["Mo", 5.89, 7.06, 3.393], ["Mo", 1.241, 1.856, 4.004], ["Mo", 6.477, 1.916, 4.051], ["Mo", 8.291, 6.012, 4.089], ["Mo", 10.201, 9.952, 4.157], ["Mo", 4.997, 9.931, 4.172], ["Mo", 3.021, 6.004, 4.192], ["Mo", 0.22, 4.675, 4.694], ["Mo", 5.397, 4.827, 4.743], ["Mo", 3.588, 0.782, 4.769], ["Mo", 8.804, 0.816, 4.777], ["Mo", 7.262, 8.75, 4.923], ["Mo", 2.084, 8.838, 4.939], ["O", 10.07, 6.541, 5.023], ["Mo", 2.702, 3.734, 5.301], ["Mo", 7.881, 3.885, 5.433], ["Mo", 1.2, 11.793, 5.546], ["Mo", 6.424, 11.782, 5.558], ["Mo", 4.41, 7.66, 5.726], ["Mo", 10.392, 2.545, 6.138], ["Mo", 5.171, 2.583, 6.147], ["Mo", 3.455, 10.497, 6.27], ["Mo", 8.646, 10.409, 6.277], ["Mo", 9.88, 8.013, 6.322], ["Mo", 6.554, 6.231, 6.437], ["Mo", 7.749, 2.16, 7.139], ["Mo", 1.358, 4.985, 7.151], ["Mo", 2.537, 2.2, 7.193], ["Mo", 6.007, 9.768, 7.378], ["Mo", 3.99, 5.217, 7.48], ["Mo", 0.907, 9.803, 7.485], ["Mo", 9.474, 0.138, 7.564], ["Mo", 4.268, 0.172, 7.566], ["Mo", 2.416, 7.512, 7.582], ["Mo", 8.888, 4.998, 7.83], ["Mo", 7.758, 7.756, 7.884], ["Mo", 5.125, 2.94, 8.546], ["Mo", 10.349, 2.899, 8.583], ["Mo", 6.572, 0.472, 8.621], ["Mo", 1.349, 0.495, 8.621], ["Mo", 4.719, 7.956, 8.853], ["Mo", 3.283, 10.3, 8.915], ["Mo", 8.514, 10.343, 8.944], ["Mo", 10.008, 8.008, 9.069], ["Mo", 6.176, 5.707, 9.225], ["Mo", 0.874, 5.743, 9.434], ["Mo", 7.532, 3.392, 9.584], ["Mo", 2.312, 3.427, 9.593], ["Mo", 3.706, 1.087, 9.921], ["Mo", 8.929, 1.075, 9.937], ["Mo", 5.641, 10.808, 10.072], ["Mo", 0.437, 10.833, 10.122], ["Mo", 1.872, 8.529, 10.28], ["Mo", 7.058, 8.542, 10.306], ["Mo", 3.299, 6.245, 10.463], ["Mo", 8.487, 6.23, 10.514], ["Mo", 4.673, 3.96, 10.818], ["Mo", 9.884, 3.945, 10.87], ["Mo", 6.097, 1.579, 11.11], ["Mo", 0.882, 1.585, 11.13], ["Mo", 2.788, 11.362, 11.342], ["Mo", 8.006, 11.359, 11.351], ["Mo", 4.223, 9.034, 11.538], ["Mo", 9.456, 9.043, 11.569], ["Mo", 5.637, 6.763, 11.738], ["Mo", 0.425, 6.762, 11.812], ["Mo", 7.048, 4.446, 12.044], ["Mo", 1.834, 4.446, 12.066], ["Mo", 3.254, 2.138, 12.323], ["Mo", 8.472, 2.127, 12.331], ["Mo", 5.158, 11.88, 12.567], ["Mo", 10.387, 11.881, 12.585], ["Mo", 6.589, 9.573, 12.795], ["Mo", 1.379, 9.575, 12.814], ["Mo", 2.796, 7.272, 13.017], ["Mo", 8.006, 7.267, 13.02], ["Mo", 4.205, 4.982, 13.268], ["Mo", 9.429, 4.977, 13.296], ["Mo", 5.622, 2.653, 13.541], ["Mo", 0.401, 2.652, 13.553], ["Mo", 7.059, 0.327, 13.807], ["Mo", 1.839, 0.326, 13.809], ["Mo", 3.739, 10.095, 14.038], ["Mo", 8.967, 10.094, 14.047], ["Mo", 5.161, 7.791, 14.271], ["Mo", 10.394, 7.793, 14.29], ["Mo", 6.577, 5.495, 14.51], ["Mo", 1.36, 5.488, 14.533], ["Mo", 8.001, 3.18, 14.777], ["Mo", 2.781, 3.178, 14.78], ["Mo", 4.209, 0.853, 15.028], ["Mo", 9.436, 0.852, 15.039], ["Mo", 6.115, 10.622, 15.277], ["Mo", 0.895, 10.622, 15.294], ["Mo", 7.539, 8.313, 15.527], ["Mo", 2.315, 8.311, 15.536]], "upper_crystal": {"fills_the_heights_above_A": 15.649, "vectors_A": [[-5.225, 0.0, 0.0], [-0.475, -12.0915, 0.0], [1.425, -2.3138, 0.2475]], "atoms_A": [["Mo", 2.311, 8.319, 15.525]]}}, "notes_on_the_results": {"doubts": ["The host has changed its form, which the added resistance includes. With the guests taken out again, r²SCAN relaxes it to 0.19 eV a repeat above the clean form, where it has 0.978 fΩ m² against the clean form's 0.944."]}, "run_times": ["relaxations of the guest in the boundary's holes, on the learned potential PET-MAD (250 atoms): 945 s on 32 vCPUs (AMD EPYC).", "r²SCAN relaxation of the boundary with its guest, in our DFT code (250 atoms): 38 s on one H200.", "r²SCAN single points of the grains' perfect crystals, in our DFT code, 2 runs (1 atoms): 8 to 16 s each on one H200.", "r²SCAN relaxation of the clean boundary, in our DFT code (248 atoms): 13 s on one H200.", "relaxations of the guest in the perfect crystal's holes, on the learned potential PET-MAD (145 atoms): 72 s on 32 vCPUs (AMD EPYC).", "r²SCAN relaxation of the guest in the perfect crystal, in our DFT code, 3 runs (144 to 145 atoms): 22 to 33 s each on one H200.", "r²SCAN single point of the perfect supercell, in our DFT code, 2 runs (144 atoms): 8 to 79 s each on one H200.", "r²SCAN single point of the guest in the perfect crystal, in our DFT code (145 atoms): 90 s on one H200.", "PBEsol relaxation of the bulk, in our DFT code (1 atoms): 7 s on 16 vCPUs (AMD EPYC).", "PBEsol single point of the guest in the perfect crystal, in our DFT code (145 atoms): 57 s on one H200.", "PBEsol single point of the perfect supercell, in our DFT code (144 atoms): 38 s on one H200.", "RPBE relaxation of the bulk, in our DFT code (1 atoms): 9 s on 16 vCPUs (AMD EPYC).", "RPBE single point of the guest in the perfect crystal, in our DFT code (145 atoms): 58 s on one H200.", "RPBE single point of the perfect supercell, in our DFT code (144 atoms): 38 s on one H200.", "r²SCAN single point of the bicrystal with its guests, in our DFT code (250 atoms): 183 s on one H200.", "PBEsol single point of the bicrystal with its guests, in our DFT code (250 atoms): 90 s on one H200.", "PBEsol single points of the grains' perfect crystals, in our DFT code (1 atoms): 12 s on one H200.", "RPBE single point of the bicrystal with its guests, in our DFT code (250 atoms): 104 s on one H200.", "RPBE single points of the grains' perfect crystals, in our DFT code (1 atoms): 26 s on one H200.", "r²SCAN single point of the bicrystal, in our DFT code (248 atoms): 186 s on one H200.", "PBEsol single point of the bicrystal, in our DFT code (248 atoms): 91 s on one H200.", "RPBE single point of the bicrystal, in our DFT code (248 atoms): 102 s on one H200.", "r²SCAN transmission in our DFT code, 3 runs (366 to 367 atoms): 341 to 345 s each on one H200.", "PBEsol transmission in our DFT code, 2 runs (366 to 367 atoms): 308 to 330 s each on one H200.", "LAK transmission in our DFT code, 2 runs (366 to 367 atoms): 379 to 398 s each on one H200.", "r²SCAN relaxation of the boundary with its guests taken out again, in our DFT code (248 atoms): 27 s on one H100."]}